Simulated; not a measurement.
{"formula": "Ag3TaSe4", "space_group": "P-43m", "property": "band gap", "method": {"name": "HSE06, without phonons or spin–orbit coupling, but for the values that name the coupling", "program": "dft", "known_error": "In our tests on nine compounds of Cu with an early transition metal, HSE06 was usually too wide, by 0.3 eV on average, and in two such oxides of Ag it was within 0.25."}, "notes": ["HSE06's band edges were sought on its k-mesh, at points where the ground state's bands lie at or near their edges, and where its own levels pointed to a narrower gap. So a place that symmetry doesn't fix is usually taken from those bands, and is only rough.", "The change that spin–orbit coupling makes to the gap is from HSE06 made self-consistent with it.", "Coordinates of k are in the reciprocal axes of the conventional cell."], "structure": {"cell": {"a": 6.152}, "sites": [["Ag", "3c", 0, 0.5, 0.5], ["Ta", "1b", 0.5, 0.5, 0.5], ["Se", "4e", 0.2679, 0.2679, 0.2679]], "relaxed_in": "r²SCAN+rVV10", "starting_structure": "a calculated one, made by putting other elements into a structure from the Materials Project or the Crystallography Open Database and relaxing it with the learned potential PET-OMat"}, "values": {"band_gap_eV": 2.5, "gap_type": "indirect", "valence_top_at": "R", "conduction_bottom_at": "X", "least_direct_gap_eV": 2.93, "least_direct_gap_at": "near k = (0.5, 0.5, 0.29)", "band_gap_with_spin_orbit_eV": 2.45, "least_direct_gap_with_spin_orbit_eV": 2.9}, "ground_state": {"method": "r²SCAN+rVV10", "program": "dft", "energy_above_hull_meV_per_atom": 11, "band_gap_eV": 1.85, "band_gap_with_spin_orbit_eV": 1.83, "magnetic_order": "none"}, "run_times": {"this_property": ["HSE06 single point with band energies, 2 runs (8 atoms, bands at 3 k-points): 18 s (3×3×3 k-mesh) and 36 s (54 k-points) on 16 vCPUs (AMD EPYC).", "HSE06+SOC single point with band energies (8 atoms, 3×3×3 k-mesh, bands at 3 k-points): 2.7 min on 16 vCPUs (AMD EPYC).", "Together these used 58 vCPU-minutes."]}}